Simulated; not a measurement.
{"formula": "Ca2ZnAs2", "space_group": "Ibam", "property": "relaxed structure and formation energy", "method": {"name": "r²SCAN", "program": "dft", "known_error": "On compounds other than oxides and halides in our tests, it missed measured formation enthalpies by 0.06 eV per atom and volumes by 1.6% on average. Its competing phases and elements may have used any of our builds. Put on one zero, their energies agreed within 0.13 meV per atom in nine of ten, but about one magnetic run in fifty ended in another state."}, "notes": ["A learned potential took the relaxation's first steps, and DFT finished it. No distortion of lower symmetry was looked for, except any that an order of spins or orbitals brings, so the crystal may be unstable against one.", "The hull is built from a list of measured and predicted phases of these elements, in the same method. Most of those were relaxed by a learned potential and then loosely by DFT, which in a few left the potential's cell as it was.", "The formation energy is relative to fcc Ca, hcp Zn and black As (not its usual form)."], "caution": "Some of these results are doubtful; see the notes after them.", "values": {"formation_energy_eV_per_atom": -1.126, "energy_above_hull_meV_per_atom": 37, "cohesive_energy_eV_per_atom": 3.4, "band_gap_eV": 0.6, "gap_is_direct": false, "least_direct_gap_eV": 1.01, "density_g_per_cm3": 4.14, "volume_Å3_per_atom": 23.67, "magnetic_order": "none", "dimensions_of_bonding": 3, "is_polar": false, "nearest_neighbours_Å": {"Zn–As": 2.53, "Ca–As": 2.97}, "neighbours": {"Ca": "6 As at 2.97 to 3.40 Å and 2 Zn at 3.01 Å [CaAs₆ octahedron, uneven bonds, angles 76 to 100°]", "Zn": "4 As at 2.53 Å and 4 Ca at 3.01 Å [ZnAs₄ tetrahedron]", "As": "2 Zn at 2.53 Å (74° apart) and 6 Ca at 2.97 to 3.40 Å"}, "shortest_distances_of_other_pairs_Å": {"Zn–Zn": 3.04, "Ca–Ca": 3.9}, "lowest_mixture_of_other_formulas": [{"formula": "Ca4As3", "space_group": "Pbam", "share_of_atoms": 0.552, "formation_energy_eV_per_atom": -1.372, "structure_is_from": "the Materials Project"}, {"formula": "CaZn2As2", "space_group": "P-3m1", "share_of_atoms": 0.409, "formation_energy_eV_per_atom": -0.806, "structure_is_from": "the Materials Project"}, {"formula": "Ca4Zn51", "space_group": "R-3", "share_of_atoms": 0.039, "formation_energy_eV_per_atom": -0.196, "structure_is_from": "the Materials Project"}], "energy_above_that_mixture_meV_per_atom": -32}, "structure": {"cell": {"a": 6.377, "b": 12.195, "c": 6.087}, "sites": [["Ca", "8j", 0.1915, 0.3609, 0], ["Zn", "4a", 0, 0, 0.25], ["As", "8j", 0.2233, 0.1176, 0]], "relaxed_in": "r²SCAN", "before_relaxation": {"source": "a guess, made by putting other elements into another crystal's structure, and relaxing or resizing it with learned potentials", "space_group": "Ibam", "cell": {"a": 6.34, "b": 12.264, "c": 6.06}, "sites": [["Ca", "8j", 0.1934, 0.3608, 0], ["Zn", "4a", 0, 0, 0.25], ["As", "8j", 0.2226, 0.1177, 0]]}}, "notes_on_the_results": {"notes": ["With a gap as narrow as this crystal's, r²SCAN can put the wrong valley lowest, as it does in Ge.", "Through its 6 As, Ca shares faces with 2 Zn, edges with 12 Ca, and corners with 6 Ca (Ca–As–Ca 158 to 174°) and 6 Zn. Through its 4 As, Zn shares faces with 4 Ca, edges with 2 Zn, and corners with 12 Ca.", "The crystal lies 37 meV per atom above another structure of this formula, one built by analogy with a form of Ca₂CdAs₂, in space group Cmc2_1. That structure has a formation energy of −1.163 eV per atom and 23.7 Å³ per atom, and is listed with 10 atoms in its primitive cell. On its own mesh of k-points, that structure's gap is 1.3 eV in r²SCAN.", "The relaxed crystal is itself among the listed phases, one built by analogy with a form of Ba₂ZnAs₂.", "No moments survive from a start with parallel spins.", "The band gap is indirect, from Γ to the zone-boundary point k = (0, 1, 0). The least direct gap lies at Γ. Here k is in the reciprocal axes of the conventional cell.", "At its size, the gap in r²SCAN is typically 20 to 40% too narrow, by our tests, and can be under half the real one."]}, "run_times": {"relaxation_and_ground_state": ["The learned potential PET-MAD, first guess at the structure, which DFT may not use (10 atoms): 11 s on 4 vCPUs (Intel Xeon).", "r²SCAN single point, 3 runs (10 atoms): from 12 s (48 k-points, spin-polarised) to 18 s (6×6×6 k-mesh) on 4 vCPUs (AMD EPYC), summing to 47 s.", "r²SCAN relaxation (10 atoms, 75 k-points, 5 steps): 17 s on 4 vCPUs (AMD EPYC).", "r²SCAN single point with band energies (10 atoms, 96 k-points, bands at 102 k-points): 11 s on 16 vCPUs (AMD EPYC).", "r²SCAN single point with band energies (10 atoms, 96 k-points, bands at 8 k-points): 13 s on 4 vCPUs (AMD EPYC).", "Together these used 8.8 vCPU-minutes."]}}